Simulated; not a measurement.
{"formula": "C6H12O2", "space_group": "P-1", "property": "point defect", "of": {"defect": "F on O's site", "site_is_one_of": [["O", "2i", 0.3467, 0.6984, 0.2997], ["O", "2i", 0.3732, 0.1954, 0.4923]]}, "method": {"name": "r²SCAN+rVV10 supercell at one k-point, searched from several starting structures in PBEsol, corrected for its size, and set against HSE06's band edges", "program": "VASP 6.6.1, with our DFT code for the band edges and the permittivity, and pydefect 0.10.1 for the correction"}, "notes": ["Charges from +1 to −1 were calculated, in a supercell of 120 atoms whose images lie 9.3 Å apart. There, at one mean-value k-point, away from Γ, VASP relaxed twelve defect structures with PBEsol, and then, with r²SCAN+rVV10, the best at each charge that the defect held. A relaxation stops, often at its first step in the second functional, once it is predicted to gain under 4 meV more in the first or 8 meV in the second, and that gain is counted. One that runs out of steps may have up to 50 meV left. The size correction (after Kumagai and Oba) uses a static permittivity of 2.5 to 2.9 by axis.", "Only the nearest neighbours are listed, so longer bonds may be left out.", "The remaining notes are on the crystal's structure and ground state.", "In a crystal of molecules, the gap in r²SCAN+rVV10 was typically 35 to 45% narrower than by G₀W₀ in our tests."], "caution": "Some of these results are doubtful; see the notes after them.", "structure": {"cell": {"a": 4.697, "b": 7.407, "c": 9.674, "alpha": 100.47, "beta": 95.2, "gamma": 98.62}, "sites": [["C", "2i", 0.0385, 0.3184, 0.1473], ["C", "2i", 0.0726, 0.5388, 0.7459], ["C", "2i", 0.1604, 0.5754, 0.3672], ["C", "2i", 0.2009, 0.7831, 0.9696], ["C", "2i", 0.2587, 0.064, 0.6949], ["C", "2i", 0.4275, 0.1916, 0.617], ["H", "2i", 0.0715, 0.6615, 0.451], ["H", "2i", 0.1267, 0.8893, 0.0451], ["H", "2i", 0.0375, 0.0189, 0.6427], ["H", "2i", 0.1287, 0.2196, 0.2031], ["H", "2i", 0.1777, 0.4454, 0.8015], ["H", "2i", 0.2404, 0.61, 0.6933], ["H", "2i", 0.2183, 0.3886, 0.1014], ["H", "2i", 0.2626, 0.1288, 0.8057], ["H", "2i", 0.2816, 0.686, 0.0297], ["H", "2i", 0.2912, 0.487, 0.4146], ["H", "2i", 0.3842, 0.8516, 0.9255], ["H", "2i", 0.3632, 0.9411, 0.6905], ["O", "2i", 0.3467, 0.6984, 0.2997], ["O", "2i", 0.3732, 0.1954, 0.4923]], "relaxed_in": "r²SCAN+rVV10", "starting_structure": "a measured one from the Crystallography Open Database"}, "values": {"stable_charges": null, "transition_levels": null, "formation_energy_with_fermi_level_at_valence_band_top_eV": null, "formation_energy_with_fermi_level_in_mid_gap_eV": null}, "ground_state": {"method": "r²SCAN+rVV10", "program": "our DFT code", "energy_above_hull_meV_per_atom": 97, "magnetic_order": "none"}, "notes_on_the_results": {"notes": ["The band edges are HSE06's, by our DFT code, 7.1 eV apart. Aligned by the mean electrostatic potential, HSE06's valence-band top lies 0.86 eV below r²SCAN+rVV10's, and its conduction-band bottom 0.53 eV above r²SCAN+rVV10's, whose gap is 5.73 eV with the supercell's settings. Unless it is said below, a deep level stays put while those edges move, so its depth changes by that edge's shift.", "The defect's levels aren't settled, since at a charge of −1 a run didn't finish or didn't settle.", "The study goes on without counting those runs of the defect, so none of the numbers below is settled. As the Fermi level rises through the gap, the defect's charge goes from +1 to 0, then −1. (+1/0) lies 2.95 eV above the valence-band top and 4.17 eV below the conduction-band bottom. (0/−1) lies 5.81 eV above the valence-band top and 1.32 eV below the conduction-band bottom. A missing state could only deepen the donor level.", "At a charge of +1, it has 1 C at 1.32 Å, where O had 1 C at 1.22 Å. At a charge of 0, with one unpaired electron and 68% of the atoms' spin on one C, it has 1 C at 1.41 Å, where O had 1 C at 1.22 Å, and lies 0.3 Å off the site. At a charge of −1, it has 1 C at 1.61 Å, where O had 1 C at 1.22 Å, and 2 H atoms have moved 1.1 Å off their sites.", "Formation energy, not settled: 2.14 eV with the Fermi level in mid-gap (−0.81 eV at the valence-band top and 0.82 eV at the conduction-band bottom), with chemical potentials, counted from the elements at 0 K, of −3.29 eV for F and −2.56 eV for O, in equilibrium with elemental C, solid CH₄ from the Materials Project, solid H₂O from the Materials Project and solid (H₃O)F from the Materials Project. By these energies the crystal can't form from H₂ and O₂ at 1000 K and 1 bar (−0.71 eV for H and −1.10 eV for O), so, of the growths that its competing phases allow, the one that needs the least of those gases is taken, whether or not it is the best. Where the energy is below zero, the defect would form until it had moved the Fermi level. These energies put the crystal 97 meV per atom above its competing phases of other formulas, so it is taken as level with them, which narrows the chemical potentials' range or fixes them.", "At a charge of +1 the defect can capture an electron from the conduction-band bottom, which frees 4.17 eV. Its luminescence isn't settled, since its levels aren't, so these numbers are only for information. The atoms then move, by 4.2 amu^½ Å in mass-weighted distance, and give 1.21 eV to phonons, so the emission peaks at 2.96 eV. Of that relaxation, 0.10 eV is the correction for the cell's size, mostly for the ions' polarisation beyond it. The motion and its forces are only those within the cell. By the forces that set off that motion, the phonons' mean energy is 108 meV, and so the Huang–Rhys factor is 11. That makes the band 0.85 eV wide at half its height in the cold, and 0.87 eV at 300 K. The two states' parabolas cross 1.8 eV up, which is the classical barrier to capture without light. Any error in HSE06's gap passes into these energies.", "At a charge of −1 at least one starting structure didn't settle, or rearranged the whole cell, and is left out. It didn't settle on every site, so a lower one may have been missed.", "The remaining notes are on the crystal's structure and ground state.", "Its volume ends 8% smaller than in the measured structure from which it began. The calculation leaves out thermal and zero-point expansion.", "Another structure of this formula, a measured one (COD 4502413) in space group P2_1/c, made of separate C₆H₁₂O₂ molecules whose atoms are bonded differently, lies 6 meV per atom below the crystal."], "on_the_method": {"known_error": "Twenty donors' levels were 0.15 eV from measured ones on average, but the seven deeper than 0.1 eV were 0.4 off and the worst 1.4; formation energies were 0.5 eV off for Schottky and Frenkel pairs, nearly all in halides, and a like calculation of neutral oxygen vacancies was 0.8 eV off."}}, "run_times": {"this_property": ["Our DFT code, r²SCAN single point, 2 runs (40 atoms): 5 s (30 k-points) and 6 s (140 k-points) on 16 vCPUs (AMD EPYC).", "Our DFT code, r²SCAN single point with band energies, 3 runs (40 atoms): from 8 s (30 k-points, bands at 138 k-points) to 11 s (72 k-points, bands at 4 k-points) on 16 vCPUs, summing to 27 s.", "Our DFT code, HSE06 single point with band energies (40 atoms, 20 k-points, bands at 4 k-points): 3.4 min on 16 vCPUs (Intel Xeon).", "Our DFT code, r²SCAN DFPT Γ-point phonons, permittivity and Born charges with their ground state (40 atoms, 30 k-points, further k-points of its own for the field's response): 73 s on 16 vCPUs (Intel Xeon).", "pydefect, finite-size charge corrections, 11 runs: 2 to 4 s each on 4 vCPUs (Intel Xeon), summing to 27 s.", "Its runs, timed or not, include those on the perfect crystal, and any on an element, but not those behind its hull of competing phases."]}}